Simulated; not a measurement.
{"formula": "Sn3N4", "space_group": "Fd-3m", "property": "point defect", "of": {"defect": "interstitial Sn"}, "method": {"name": "DD-RSH-CAM supercell at one k-point, with the atoms held where r²SCAN left them after a search in PBEsol, and corrected for its size", "program": "VASP 6.6.1, with our DFT code for the band gap and the permittivities, and pydefect 0.10.1 for the correction"}, "notes": ["Only its likeliest places were calculated, so a lower one may have been missed. Only the nearest neighbours are listed, so longer bonds may be left out.", "A shallow level's depth isn't the hybrid's own, since the model takes its mass and permittivity from the study in r²SCAN."], "caution": "Some of these results are doubtful; see the notes after them.", "values": {"host_band_gap_eV": 1.66, "stable_charges": [4, 3, 2, 1, 0], "further_charges_may_be_stable": true, "transition_levels": [{"charges": "+4/+3", "above_valence_band_eV": 1.54, "below_conduction_band_eV": 0.12, "kind": "shallow donor"}, {"charges": "+3/+2", "above_valence_band_eV": 1.59, "below_conduction_band_eV": 0.07, "kind": "shallow donor"}, {"charges": "+2/+1", "above_valence_band_eV": 1.63, "below_conduction_band_eV": 0.03, "kind": "shallow donor"}, {"charges": "+1/0", "above_valence_band_eV": 1.66, "below_conduction_band_eV": 0.0, "kind": "shallow donor"}]}, "structure": {"origin_choice": 2, "cell": {"a": 9.037}, "sites": [["Sn", "8a", 0.125, 0.125, 0.125], ["Sn", "16d", 0.5, 0.5, 0.5], ["N", "32e", 0.259, 0.259, 0.259]], "relaxed_in": "r²SCAN", "starting_structure": "a calculated one from the Materials Project"}, "ground_state": {"method": "r²SCAN", "program": "our DFT code", "energy_above_hull_meV_per_atom": 89, "magnetic_order": "none"}, "notes_on_the_results": {"notes": ["Charges from +4 to 0 were calculated, in a supercell of 84 atoms whose images lie 11.1 Å apart. There, at one mean-value k-point, away from Γ, VASP relaxed 23 defect structures with PBEsol, and then, with r²SCAN, the best at each charge that the defect held. A relaxation stops, often at its first step in the second functional, once it is predicted to gain under 4 meV more in the first or 8 meV in the second, and that gain is counted. One that runs out of steps may have up to 50 meV left. The size correction (after Kumagai and Oba) uses a static permittivity of 15.4.", "VASP then ran DD-RSH-CAM on two of the defect's structures and on the perfect cell, with the atoms held. Those are the states that were stable in r²SCAN or might become so, and the hybrid hasn't tested any other charge. The valence-band top is the perfect cell's highest level, moved by r²SCAN's step from its k-point to the true top, and the gap of 1.7 eV is DD-RSH-CAM's by our DFT code. These values leave out spin–orbit coupling, which hardly changes the ground state's gap. DD-RSH-CAM's share of exact exchange falls from 100% at short range to 14% at long range, which is the inverse of the crystal's electronic permittivity, and is half way between at 0.3 Å.", "As the Fermi level rises through the gap, the defect's charge goes from +4 to +3, then +2, then +1, then 0. (+4/+3) is shallow: no deeper state of its electron was found, and a hydrogen-like model with a calculated band mass of 0.13 free-electron masses binds it by roughly 0.12 eV. (+3/+2) is shallow: no deeper state of its electron was found, and a hydrogen-like model with a calculated band mass of 0.13 free-electron masses binds it by roughly 0.067 eV. (+2/+1) is shallow: no deeper state of its electron was found, and a hydrogen-like model with a calculated band mass of 0.13 free-electron masses binds it by roughly 0.03 eV. (+1/0) is shallow: no deeper state of its electron was found, and a hydrogen-like model with a calculated band mass of 0.13 free-electron masses binds it by under 0.01 eV. No negative state was found to be stable in the gap.", "Counting from the valence-band top, the study from r²SCAN's energies, in HSE06's gap of 1.6 eV, has (+4/+3) shallow, about 0.12 eV from the conduction-band bottom by a hydrogen-like model; (+3/+2) shallow, about 0.067 eV from the conduction-band bottom by a hydrogen-like model; (+2/+1) shallow, about 0.03 eV from the conduction-band bottom by a hydrogen-like model; (+1/0) shallow, under 0.01 eV from the conduction-band bottom by a hydrogen-like model.", "At a charge of +4, it has 5 N at 2.00 to 2.29 Å, and one Sn atom has moved 1.5 Å away from it.", "In DD-RSH-CAM some of the charge is in a band at a charge of +3, so that state is left out.", "No run was made at a negative charge, since the search stops where PBEsol shows no level of the defect's own for more electrons, so such a state isn't ruled out.", "These further numbers aren't settled. A state at a charge of +3 isn't counted, since some of the charge is in a band. If it is counted, then by DD-RSH-CAM's own states, at +4 and +3, (+4/+3) lies 0.53 eV inside the conduction band. The energy of so spread an electron depends on the cell. At its one k-point, the perfect crystal's lowest empty level lies 1.39 eV above the conduction-band bottom, and the electron gains up to 0.24 eV by exchange with itself.", "The remaining notes are on the crystal's structure and ground state.", "At its size, the gap in r²SCAN is typically 20 to 40% too narrow, by our tests, and can be under half the real one."], "on_the_method": {"known_error": "This sort of defect wasn't checked systematically, but donors' levels deeper than 0.1 eV were 0.4 eV from measured ones on average, and anion vacancies' 0.2 eV."}}, "run_times": {"this_property": ["Our DFT code, r²SCAN DFPT permittivity and Born charges with their ground state (14 atoms, 5×5×5 k-mesh, 7×7×7 k-mesh for the density and further k-points of its own for the field's response): 28 s on 4 vCPUs (AMD EPYC 9R05).", "Our DFT code, RPA@r²SCAN dielectric matrix at one q-point with its ground state (14 atoms, 4 k-points, 770 empty bands, 150 eV screening cutoff): 9 s on 16 vCPUs (Intel Xeon).", "Our DFT code, DD-RSH-CAM single point (14 atoms, 5×5×5 k-mesh): 25 s on 16 vCPUs (AMD EPYC).", "Our DFT code, DD-RSH-CAM's screened stand-in single point with band energies (14 atoms, 5×5×5 k-mesh, bands at 1 k-point): 39 s on 16 vCPUs (AMD EPYC).", "Our DFT code, HSE06 single point with band energies (14 atoms, 5×5×5 k-mesh, bands at 1 k-point): 50 s on 16 vCPUs (AMD EPYC).", "Our DFT code, r²SCAN single point with band energies (14 atoms, 5×5×5 k-mesh, bands at 4 k-points): 6 s on 4 vCPUs (AMD EPYC).", "Our DFT code, r²SCAN DFPT Γ-point phonons, permittivity and Born charges with their ground state (14 atoms, 5×5×5 k-mesh, 7×7×7 k-mesh for the density and further k-points of its own for the field's response): 85 s on 4 vCPUs (AMD EPYC 9R45).", "pydefect, finite-size charge corrections, 23 runs: 2 to 3 s each on 4 vCPUs, summing to 54 s.", "Its runs, timed or not, include those on the perfect crystal, and the semilocal search for the defect's structures."]}}